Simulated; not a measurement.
{"material": "R-3c Zr₃O(11-23) on Cmcm Zr₃AlN(001)", "family": "joints between two conductors", "design": {"substrate": "Zr3AlN", "film": "Zr3O", "fit": 1}, "method": "One abrupt interface between two stoichiometric slabs in vacuum, at 0 K, with the film strained to the substrate. Indices are on the axes of each space group's standard setting. Each crystal was relaxed beforehand in r²SCAN+rVV10 in VASP. The learned potential PET-MAD ranked its faces and endings, and with D3 chose the arrangement, and but for magnetic metals and some other magnets set the film's thinning and inner displacements and each slab's far face, which DFT holds as they are. r²SCAN+rVV10 in our DFT code (PAW, 480 eV, dipole correction) relaxed up to 6 Å on each side of the interface, and the same atoms of each slab alone, for up to three pairs of endings. The values are those of the pair with the highest work of separation less the cost of its two cuts, which is the potential's less what the bare slabs gain in DFT.", "check_against_measurements": {"summary": "The works were compared with published values for 30 pairs. The 6 pairs of solid elements, whose values rest on estimated surface energies, were 0.27 J/m² off (root mean square), but the 24 of a metal on a carbide, nitride or boride, mostly measured as liquid drops and then raised by 28% (the median by which the solid metals' calculated surface energies exceed their liquids' measured surface tensions), were 1.3 J/m² too high on average, and their differences hardly beat predicting none (1.15 against 1.26 J/m²). The work functions of 41 faces, nearly all of elements, were 0.31 eV off, and 0.11 eV too low on average. Works between other compounds, and the distance, are unchecked. About a fifth of the library was added after this comparison: most of its magnets, ordered alloys and semimetals, every crystal of over 24 atoms, and those with Pr, Nd or a noble gas.", "properties": {"work of separation": {"bar": "missed, with an error in a change of 1.18 J/m², against a bar of 0.45 and 1.44 for predicting no change", "least_change_taken_as_resolved": "1.45 J/m²"}, "contact potential": {"bar": "missed, with an error in a change of 0.41 eV, against a bar of 0.30 and 0.82 for predicting no change", "least_change_taken_as_resolved": "0.45 eV"}}}, "warnings": ["Nothing tests how far the two crystals would react in time, or whether this interface could be grown. Other faces, endings or oxygen contents can give very different values."], "substrate": {"formula": "Zr3AlN", "space_group": "Cmcm", "lattice_lengths_A": [3.361, 11.527, 8.983], "face": "(001)", "cells_in_the_ending": 1, "outer_planes_before_relaxing": "Zr, N at 0.4 Å, Zr at 0.8 Å, ZrAl at 2.6 Å", "on_the_relaxed_bare_face": "each element's outermost atom lies at a depth of 0.0 Å for Zr, 0.2 Å for N and 2.5 Å for Al", "bare_work_function_eV": 3.59}, "film": {"formula": "Zr3O", "space_group": "R-3c", "lattice_lengths_A": [5.644, 5.644, 15.541], "face": "(11-23)", "cells_in_the_ending": 1, "outer_planes_before_relaxing": "Zr₃O, Zr₃ at 0.4 Å, O at 1.5 Å, Zr₃O at 2.5 Å", "on_the_relaxed_bare_face": "each element's outermost atom lies at a depth of 0.0 Å for Zr and 0.0 Å for O", "note": "The lattice lengths are the unstrained crystal's, and the bare levels the strained film's.", "bare_work_function_eV": 3.81}, "fit": "1 cell of Zr₃O(11-23) on 3 of Zr₃AlN(001), with [01-1-1] along [1-10], in 58.1 Å² and 85 atoms; the film is strained by +3.1% and −2.3% in the plane and −0.4% along its normal", "values": {"work_of_separation_J_per_m2": 4.05, "shortest_distance_across_A": 2.2, "contact_potential_eV": 0.22}, "standard_errors": {"work_of_separation_J_per_m2": 0.03, "contact_potential_eV": 0.17, "shortest_distance_across_A": 0.03}, "definitions": {"work_of_separation_J_per_m2": "The energy to part the interface into two relaxed slabs, with the film still strained.", "shortest_distance_across_A": "The shortest distance between an atom of the substrate and one of the film.", "contact_potential_eV": "The film's work function less the substrate's, on the bare faces that join.", "standard_errors": "Rough allowances for tied endings, a field in a slab, charge in r²SCAN's bands or a semimetal's gap on the k-mesh. They aren't statistical, and leave out the method's own error."}, "search": ["the learned potential PET-MAD, with D3's dispersion, relaxed 64 placings of 4 pairs of endings, and has a work of separation of 4.13 J/m² for this one", "Zr₃AlN ends, before relaxing and in one cell of its face, in Zr, N at 0.4 Å, Zr at 0.8 Å, ZrAl at 2.6 Å", "Zr₃O ends, before relaxing and in one cell of its face, in Zr₃O, Zr₃ at 0.4 Å, O at 1.5 Å, Zr₃O at 2.5 Å"], "other_endings": ["in the same DFT with Zr₃O ending in O, Zr₃O at 1.1 Å, Zr₃ at 1.4 Å, O at 2.5 Å, which ranks 0.01 J/m² behind: contact potential +0.09 eV and work of separation 4.04 J/m², with a bare work function of 3.67 eV for Zr₃O and O–Zr nearest across (its joined cell's furthest atom, of Zr, moved 0.16 Å)", "in the same DFT with Zr₃AlN ending in ZrAl, Zr at 1.9 Å, N at 2.2 Å, Zr at 2.6 Å, which ranks 0.08 J/m² behind: contact potential −0.13 eV and work of separation 3.98 J/m², with a bare work function of 3.94 eV for Zr₃AlN and O–Zr nearest across (its joined cell's furthest atom, of Zr, moved 0.21 Å)", "another pair of endings ties with the first, in this ranking or in the potential's alone, so its values could have come first"], "bonding": "shortest distance across 2.20 Å (O–Zr, the film's atom first); contacts within 1.17 times their covalent radii and 0.7 Å of both atoms' shortest: O–Zr 1.7 per nm² at 2.20 Å, Zr–N 5.2 per nm² at 2.27–2.28 Å, Zr–Zr 12.0 per nm² at 3.18–3.44 Å", "structure": {"cell_A": [[-1.681, 5.763, 0.0], [-10.083, 0.0, 0.0], [0.0, 0.0, 38.4]], "symbols": "Zr Al Zr N Zr Zr Al Zr N Zr Zr Al Zr N Zr Zr Al Zr N Zr Zr Al Zr N Zr Zr Al Zr N Zr Zr Al Zr N Zr Zr Al Zr N Zr Zr Al Zr N Zr O Zr Zr Zr O Zr Zr Zr O Zr Zr Zr O Zr Zr Zr O Zr Zr Zr O Zr Zr Zr O Zr Zr Zr O Zr Zr Zr O Zr Zr Zr O Zr Zr Zr", "substrate_atoms": 45, "positions_from_the_learned_potential_A": [[-5.05, 5.26, 7.12], [-3.36, 2.86, 6.9], [-5.04, 1.48, 8.85], [-8.41, 5.75, 9.25], [-3.36, 4.29, 9.61], [-3.36, 0.53, 11.46], [-5.04, 2.85, 11.48], [-3.36, 4.3, 13.32], [-6.72, 0.0, 13.7], [-5.04, 1.47, 14.09], [-5.04, 5.25, 15.94], [-3.36, 2.9, 15.95], [-5.03, 1.5, 17.89], [-6.7, 0.01, 18.16], [-3.35, 4.25, 18.55], [-1.68, 5.26, 7.12], [-10.08, 2.86, 6.9], [-1.68, 1.48, 8.85], [-5.04, 5.75, 9.25], [-10.09, 4.29, 9.61], [-10.08, 0.53, 11.46], [-1.68, 2.85, 11.48], [-10.08, 4.3, 13.32], [-3.36, 0.0, 13.7], [-1.68, 1.46, 14.09], [-1.68, 5.25, 15.94], [-10.08, 2.89, 15.95], [-1.69, 1.47, 17.88], [-5.05, 5.76, 18.15], [-10.1, 4.27, 18.53], [-8.41, 5.26, 7.12], [-6.72, 2.86, 6.9], [-8.41, 1.48, 8.85], [-1.68, 5.75, 9.25], [-6.72, 4.29, 9.61], [-6.72, 0.53, 11.46], [-8.4, 2.85, 11.48], [-6.72, 4.3, 13.32], [0.0, 0.0, 13.7], [-8.4, 1.46, 14.08], [-8.41, 5.26, 15.94], [-6.73, 2.89, 15.95], [-8.4, 1.48, 17.9], [-1.69, 5.76, 18.15], [-6.72, 4.26, 18.5], [-10.03, 1.46, 31.5], [-3.35, 3.45, 30.59], [-9.88, 3.37, 30.71], [-6.67, 3.48, 30.56], [-8.33, 4.95, 30.65], [-8.37, 0.73, 30.41], [-1.55, 0.82, 30.32], [-5.09, 0.77, 30.2], [-5.03, 2.77, 29.25], [-8.45, 4.76, 28.27], [-4.95, 4.78, 28.3], [-1.64, 4.79, 28.29], [-1.66, 0.57, 28.06], [-3.35, 2.12, 27.85], [-6.66, 2.14, 27.82], [-10.12, 2.11, 27.78], [-10.08, 4.1, 26.82], [-1.74, 0.29, 25.82], [-8.33, 0.33, 25.84], [-5.03, 0.33, 25.79], [-6.72, 1.88, 25.59], [-8.4, 3.44, 25.39], [-1.61, 3.47, 25.36], [-5.09, 3.42, 25.33], [-5.03, 5.42, 24.36], [-6.79, 1.59, 23.37], [-3.28, 1.66, 23.4], [-10.09, 1.61, 23.34], [-1.69, 3.19, 23.13], [-3.36, 4.75, 22.9], [-6.65, 4.82, 22.89], [-10.15, 4.72, 22.86], [-8.38, 0.95, 21.91], [-1.68, 2.86, 20.87], [-8.34, 2.96, 20.98], [-5.09, 2.88, 20.96], [-6.76, 4.54, 20.69], [-6.75, 0.32, 20.42], [-10.01, 0.36, 20.4], [-3.41, 0.32, 20.41]], "relaxed_positions_A": [[-5.05, 5.26, 7.12], [-3.36, 2.86, 6.9], [-5.04, 1.48, 8.85], [-8.41, 5.75, 9.25], [-3.36, 4.29, 9.61], [-3.36, 0.53, 11.46], [-5.04, 2.85, 11.48], [-3.36, 4.3, 13.32], [-6.72, 0.0, 13.7], [-5.04, 1.47, 14.09], [-5.03, 5.25, 15.95], [-3.35, 2.91, 15.94], [-5.04, 1.5, 17.89], [-6.7, 0.02, 18.17], [-3.36, 4.24, 18.55], [-1.68, 5.26, 7.12], [-10.08, 2.86, 6.9], [-1.68, 1.48, 8.85], [-5.04, 5.75, 9.25], [-10.09, 4.29, 9.61], [-10.08, 0.53, 11.46], [-1.68, 2.85, 11.48], [-10.08, 4.3, 13.32], [-3.36, 0.0, 13.7], [-1.68, 1.46, 14.09], [-1.68, 5.26, 15.96], [-10.08, 2.91, 15.95], [-1.68, 1.47, 17.89], [-5.05, 5.77, 18.17], [-10.09, 4.25, 18.56], [-8.41, 5.26, 7.12], [-6.72, 2.86, 6.9], [-8.41, 1.48, 8.85], [-1.68, 5.75, 9.25], [-6.72, 4.29, 9.61], [-6.72, 0.53, 11.46], [-8.4, 2.85, 11.48], [-6.72, 4.3, 13.32], [0.0, 0.0, 13.7], [-8.41, 1.46, 14.09], [-8.41, 5.26, 15.95], [-6.73, 2.91, 15.94], [-8.4, 1.48, 17.9], [-1.69, 5.77, 18.17], [-6.72, 4.26, 18.52], [-10.05, 1.51, 31.52], [-3.37, 3.49, 30.61], [-9.9, 3.41, 30.73], [-6.69, 3.52, 30.58], [-8.35, 4.99, 30.67], [-8.4, 0.77, 30.43], [-1.58, 0.86, 30.34], [-5.12, 0.81, 30.22], [-5.05, 2.81, 29.27], [-8.47, 4.81, 28.29], [-4.97, 4.83, 28.32], [-1.67, 4.83, 28.31], [-1.68, 0.62, 28.08], [-3.38, 2.16, 27.87], [-6.68, 2.18, 27.84], [-10.15, 2.15, 27.8], [-10.11, 4.15, 26.84], [-1.76, 0.33, 25.84], [-8.36, 0.37, 25.86], [-5.05, 0.37, 25.81], [-6.74, 1.92, 25.61], [-8.42, 3.48, 25.41], [-1.64, 3.52, 25.37], [-5.12, 3.46, 25.35], [-5.05, 5.46, 24.38], [-6.82, 1.61, 23.39], [-3.3, 1.69, 23.42], [-10.1, 1.64, 23.36], [-1.71, 3.22, 23.15], [-3.37, 4.8, 22.92], [-6.65, 4.84, 22.92], [-10.17, 4.75, 22.88], [-8.41, 0.97, 21.91], [-1.7, 2.9, 20.92], [-8.34, 2.98, 20.99], [-5.11, 2.89, 20.98], [-6.74, 4.54, 20.7], [-6.75, 0.33, 20.42], [-10.02, 0.38, 20.41], [-3.41, 0.33, 20.41]], "largest_force_eV_per_A": 0.029}, "run_times": ["structure search with the learned potential PET-MAD and D3 (85 atoms): 206 s on 16 vCPUs (AMD EPYC).", "r²SCAN+rVV10 relaxation of a slab in our DFT code, 7 runs (40 to 85 atoms): 34 to 330 s each on 16 vCPUs (AMD EPYC, Intel Xeon).", "r²SCAN+rVV10 single point of a slab in our DFT code, 7 runs (40 to 85 atoms): 44 to 256 s each on 16 vCPUs (AMD EPYC, Intel Xeon)."]}